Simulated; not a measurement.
{"formula": "NbRuPd", "space_group": "Cmcm", "property": "Bader charges", "method": {"name": "r²SCAN, with Bader's analysis of the density", "program": "our DFT code", "known_error": "In our tests on over 100 crystals, our DFT code's and VASP's mean charges of an element differed by 0.01 e in the median, and by about 0.3 e at most, in perchlorates, where our DFT code's match a calculation with all the electrons."}, "notes": ["A Bader charge is not an oxidation state: in a salt it's usually smaller, and in an alloy it also counts how the atoms share the space.", "Our own script averages the atoms' charges, and gives any maximum of the density on a bond between two like atoms of a non-metal or metalloid to those atoms.", "Electrons between the atoms, as in an electride, count as an atom's unless the density has a maximum there."], "structure": {"cell": {"a": 3.124, "b": 13.705, "c": 4.311}, "sites": [["Nb", "4c", 0, 0.0948, 0.25], ["Ru", "4c", 0, 0.4324, 0.25], ["Pd", "4c", 0, 0.7616, 0.25]], "relaxed_in": "r²SCAN", "starting_structure": "a calculated one from the Alexandria database"}, "values": {"mean_charges_e": {"Nb": 1.29, "Ru": -0.81, "Pd": -0.48}, "mean_basin_volumes_Å3": {"Nb": 12.9, "Ru": 17.1, "Pd": 16.1}}, "ground_state": {"method": "r²SCAN", "program": "our DFT code", "energy_above_hull_meV_per_atom": 63, "magnetic_order": "none"}, "run_times": {"this_property": ["Our DFT code, r²SCAN single point with Bader charges (6 atoms, 960 k-points): 29 s on 4 vCPUs (AMD EPYC)."]}}